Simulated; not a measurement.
{"formula": "MgCr6P4", "space_group": "P-6m2", "property": "altermagnetism and spin splitting", "method": {"name": "r²SCAN", "program": "dft", "known_error": "Its classing of a given order agreed with a second analysis for all 137 antiferromagnets in our tests, so it is as sure as the calculated order and structure."}, "notes": ["These values belong to the calculated collinear order, which may well not be the real one, and another order would have others.", "The remaining notes are on the crystal's structure and ground state.", "r²SCAN puts the magnetic metals Cr, Fe and Co too low in energy beside many of their compounds, so one that has been made can seem unstable, most of all where that element is among its competing phases.", "r²SCAN can give a metal moments that are too large, or that the real one lacks, and can choose the wrong order.", "r²SCAN's large moments on Cr made several metals' volumes over 5% too large in our tests."], "caution": "The crystal's structure or ground state is in some doubt; see the notes after the results.", "structure": {"cell": {"a": 7.097, "c": 3.498}, "sites": [["Mg", "1a", 0, 0, 0], ["Cr", "3j", 0.5397, 0.4603, 0], ["Cr", "3k", 0.2052, 0.7948, 0.5], ["P", "1c", "1/3", "2/3", 0], ["P", "3k", 0.8244, 0.1756, 0.5]], "relaxed_in": "r²SCAN", "starting_structure": "a calculated one from the Open Quantum Materials Database"}, "values": {"is_altermagnet": false, "largest_spin_moment_within_a_sphere_μB": 2.79}, "ground_state": {"method": "r²SCAN", "program": "dft", "energy_above_hull_meV_per_atom": 14, "magnetic_order": "antiferromagnetic"}, "notes_on_the_results": {"notes": ["In the calculated order, spins are opposed in 2/3 of the Cr1–Cr1 pairs at 2.70 Å and in none of the Cr2–Cr2 pairs at 2.73 Å. An element's sites are numbered as they come in the structure. The real crystal's pattern can be another.", "It isn't an altermagnet, since a translation takes one spin's atoms to the other's, which makes the two spins' bands the same at every k-point. None of the orders that were searched is one.", "The remaining notes are on the crystal's structure and ground state.", "A non-collinear magnetic order, of which none was calculated, is likely to be lower.", "In its magnetic order, a distortion strains the crystal by up to 0.5% and shifts atoms by up to 0.08 Å, which is averaged out in the structure that is given."]}}